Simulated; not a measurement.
{"formula": "Ra2EuWO6", "space_group": "Fm-3m", "property": "optical response and colour of a metal", "method": {"name": "r²SCAN", "program": "dft", "known_error": "In our tests on 21 metals, its reflectance near 633 nm missed the measured one by 4 percentage points in the median, but by 19 to 28 in copper, TiN and AuAl₂, and in an earlier test by 38 in VN."}, "notes": ["The spectrum is that of independent particles, without local fields or spin–orbit coupling. The free electrons' damping isn't calculated, but taken as 0.1 eV. The transitions between bands are smeared by 0.1 eV, and their lifetimes, which would smooth peaks and dips, are left out.", "A reflectance is a flat surface's at normal incidence, and the colour is that of its mirror reflection in daylight. They and ε are means over polarisations. The film is free-standing and has that mean ε, and the sunlight is AM1.5G. The sphere is far smaller than the wavelength, and a value for a range is a mean over photon energy.", "The remaining notes are on the crystal's structure and ground state.", "Nearly all the compounds of Ra from which the hull is built are copies of like elements' compounds, so a missing competing phase is likelier than usual.", "r²SCAN can make the volume of a compound of divalent Eu 5% too small.", "r²SCAN can choose the wrong magnetic order in a metal."], "caution": "Some of these results are doubtful; see the notes after them.", "structure": {"cell": {"a": 8.634}, "sites": [["Ra", "8c", 0.25, 0.25, 0.25], ["Eu", "4a", 0, 0, 0], ["W", "4b", 0.5, 0.5, 0.5], ["O", "24e", 0.275, 0, 0]], "relaxed_in": "r²SCAN", "starting_structure": "a guess, made by putting other elements into another crystal's structure, with its cell estimated from like compounds, by learned potentials and a fit to DFT's volumes"}, "values": {"unscreened_plasma_energy_of_free_electrons_eV": null, "lowest_plasmon_eV": null, "interband_onset_eV": null, "reflectance_percent": {"450 nm": 13, "550 nm": 11, "633 nm": 9, "650 nm": 8}, "permittivity_at_633_nm": {"ε1": 3.3, "ε2": 0.0}, "interband_ε2": {"0.5 eV": 10, "0.75 eV": 5.3, "1 eV": 4.4, "1.25 eV": 5.6, "1.5 eV": 0.34, "2 eV": 0.0, "3 eV": 0.02, "5 eV": 7.3}, "colour_CIELAB": {"L*": 39, "a*": -2, "b*": -7, "C*": 7}, "sunlight_absorbed_by_an_opaque_piece_percent": 84, "daylight_through_a_10_nm_film_percent": 97, "width_of_hyperbolic_range_eV": null, "absorption_of_a_small_sphere_in_water_um2_per_um3": {"400 to 700 nm": 0.04, "700 to 1350 nm": 9.1}, "mean_interband_ε2_from_800_to_2500_nm": 4.7}, "ground_state": {"method": "r²SCAN", "program": "dft", "energy_above_hull_meV_per_atom": 0, "magnetic_order": "ferromagnetic"}, "notes_on_the_results": {"notes": ["In this method it is a semimetal, whose few free carriers depend on how the Fermi level is smeared. Their plasma energy comes out about 0.5 eV, which is too rough to count as a value, and the plasmon gets none either.", "Up to 8 eV, the mean ε₂ of the transitions between bands has a local peak of 7.7 at 5.1 eV. It is already over 1 at 0.3 eV, the lowest energy that is looked at, so no onset is given. But it falls under 1 higher up. Counting only energies below 5 eV, it stays there longest from 1.45 eV, and that stretch ends at 3.83 eV.", "Between 0.5 and 5 eV, a small sphere of it in water absorbs with its most prominent peak at 1.37 eV, where its cross-section for each volume is 29 μm² per μm³ and ε is −1.0 + 2.6i. The sphere's plasmon needs ε₁ near −3.5 and a small ε₂.", "From 0.34 eV to 0.51 eV, ε₁ is negative for one polarisation and positive for another. But to count as hyperbolic it has to be larger in size than ε₂ in both, and no such range is 0.05 eV wide. Within that stretch it comes nearest at 0.44 eV, where ε is −0.25 + 12i at 55° from b and 0.29 + 13i at 35° from a.", "These are the figures of the magnetic order that is given, and can change much with that order. The plasma energy and colour can be far off if the moments are false. Its magnetic order, with its orbitals, has less symmetry than the structure, and so adds to any difference between polarisations. Domains, or warmth, would average that part out. r²SCAN misplaces the f levels of Eu, so the transitions from or to them are unreliable.", "The order of its spins splits polarisations that the structure makes alike, so its contrast between polarisations and any hyperbolic range may owe something to that order, and aren't given as values.", "The remaining notes are on the crystal's structure and ground state.", "The crystal's relaxation began in space group C2/m with 10 atoms in the primitive cell, and ended within 0.03 Å of the higher symmetry of space group Fm-3m.", "r²SCAN puts europium's filled 4f states too high, which often closes a gap, and then makes its magnetic order unreliable. In that functional the crystal's electrons nearly fill whole bands, so the real one may well be a semiconductor.", "Spin–orbit coupling takes the ground state's density of states at the Fermi level from 0.22 to 0.14 per eV per atom."]}, "run_times": {"this_property": ["r²SCAN single point with independent-particle optics (10 atoms, 8×8×8 k-mesh, 76 empty bands, k·p interpolation between the k-points, spin-polarised): 32 min on 32 vCPUs (Intel Xeon)."]}}